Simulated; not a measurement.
{"formula": "YbAcS3", "space_group": "Cmcm", "property": "relaxed structure and formation energy", "method": {"name": "r²SCAN", "program": "our DFT code", "known_error": "On compounds other than oxides and halides in our tests, it missed measured formation enthalpies by 0.06 eV per atom and volumes by 1.6% on average."}, "notes": ["A learned potential took the relaxation's first steps, and DFT finished it. No distortion of lower symmetry was looked for, except any that an order of spins or orbitals brings, so the crystal may be unstable against one.", "The values with spin–orbit coupling rest on a further run, with no atom moved and the spins started along c. All the others leave it out. In our tests on six compounds, our DFT code and VASP differed by 0.01 eV per atom on average in the coupling's effect on the formation energy.", "The hull is built from a list of measured and predicted phases of these elements, in the same method. Most of those were relaxed by a learned potential and then loosely by DFT, which in a few left the potential's cell as it was.", "A label such as S1 counts that element's sites, in the structure's order.", "The formation energy is relative to fcc Yb, fcc Ac and orthorhombic S₈.", "r²SCAN binds trivalent Yb too weakly, by about 0.6 eV for each Yb atom beyond its usual error, and divalent YbCl₂ by 0.4, in our tests against measurement. It also puts Yb's filled 4f levels too high, which narrows the gap of a compound of divalent Yb or closes it.", "Actinium has no stable isotope, so this crystal is radioactive.", "Its gap is called direct or indirect in the zone of the magnetic cell, which is twice as large as the crystal's primitive cell and folds its bands.", "Beside the open 4f shell of trivalent Ce, Eu or Yb, the gap in r²SCAN usually opens at the 4f levels, and was 4 to 8 times too narrow in our tests on five oxides.", "r²SCAN can choose the wrong magnetic order, or give one to a crystal that really has none."], "structure": {"cell": {"a": 4.046, "b": 12.727, "c": 9.756}, "sites": [["Yb", "4a", 0, 0, 0], ["Ac", "4c", 0, 0.2545, 0.25], ["S", "4c", 0, 0.9245, 0.25], ["S", "8f", 0, 0.3606, 0.5592]], "relaxed_in": "r²SCAN", "before_relaxation": {"source": "a guess, made by putting other elements into another crystal's structure, and relaxing or resizing it with learned potentials", "space_group": "Cmcm", "cell": {"a": 4.016, "b": 12.784, "c": 9.688}, "sites": [["Yb", "4a", 0, 0, 0], ["Ac", "4c", 0, 0.2542, 0.25], ["S", "4c", 0, 0.9233, 0.25], ["S", "8f", 0, 0.3607, 0.5577]]}}, "values": {"formation_energy_eV_per_atom": -2.313, "energy_above_hull_meV_per_atom": 8, "cohesive_energy_eV_per_atom": 5.2, "band_gap_eV": 0.05, "gap_is_direct": false, "least_direct_gap_eV": 0.23, "density_g_per_cm3": 6.56, "volume_Å3_per_atom": 25.12, "magnetic_order": "antiferromagnetic", "kind_of_order_is_decided_in_this_method": true, "net_moment_μB_per_formula_unit": 0.0, "formation_energy_with_spin_orbit_eV_per_atom": -2.329, "band_gap_with_spin_orbit_eV": 0.0, "dimensions_of_bonding": 3, "is_polar": false, "nearest_neighbours_Å": {"Yb–S": 2.62, "Ac–S": 2.96}, "neighbours": {"Yb": "6 S (2 at 2.62 and 4 at 2.75 Å) [YbS₆ octahedron, angles 85 to 95°]", "Ac": "8 S (2 at 2.96, 4 at 3.11 and 2 at 3.31 Å)", "S1": "2 Yb at 2.62 Å (137° apart) and 2 Ac at 2.96 Å", "S2": "2 Yb at 2.75 Å (95° apart) and 3 Ac (2 at 3.11 and 1 at 3.31 Å)"}, "lowest_mixture_of_other_formulas": [{"formula": "Yb8S11", "space_group": "Cmcm", "share_of_atoms": 0.475, "formation_energy_eV_per_atom": -2.197, "structure_is_by_analogy": true}, {"formula": "Ac2S3", "space_group": "Pnma", "share_of_atoms": 0.375, "formation_energy_eV_per_atom": -2.536, "structure_is_by_analogy": true}, {"formula": "AcS2", "space_group": "Pnma", "share_of_atoms": 0.15, "formation_energy_eV_per_atom": -2.175, "structure_is_by_analogy": true}], "energy_above_that_mixture_meV_per_atom": 8}, "notes_on_the_results": {"notes": ["Through its 6 S, Yb shares edges with 2 Yb and 6 Ac, and corners with 2 Yb (Yb–S–Yb 137°) and 4 Ac. Through its 8 S, Ac shares faces with 2 Ac, edges with 6 Yb and 4 Ac, and corners with 4 Yb.", "Another structure of this formula, one built by analogy with a form of LaYbS₃, in space group Pnma, lies 5 meV per atom below the crystal, which counts as a tie, and its volume is about 3% larger.", "The relaxed crystal is itself among the listed phases, one built by analogy with a form of LaYbS₃.", "With spin–orbit coupling any gap is at most 0.03 eV."]}, "run_times": {"relaxation_and_ground_state": ["The learned potential PET-MAD, first guess at the structure, which DFT may not use (10 atoms): 9 s on 4 vCPUs (Intel Xeon).", "Our DFT code, r²SCAN single point, 6 runs (10 atoms): from 74 s (144 k-points, light settings) to 3.1 min (160 k-points, spin-polarised, light settings) on 4 vCPUs (Intel Xeon), summing to 14 min.", "Our DFT code, r²SCAN single point, 10 runs (spin-polarised): from 28 s (10 atoms, 144 k-points, light settings) to 3.4 min (20 atoms, 192 k-points) on 16 vCPUs, summing to 12 min.", "Our DFT code, r²SCAN relaxation (10 atoms, 162 k-points, spin-polarised, 7 steps): 2.2 min on 16 vCPUs (AMD EPYC).", "Our DFT code, r²SCAN single point with band energies, 4 runs (20 atoms, spin-polarised): from 2.1 min (60 k-points, bands at 16 k-points) to 3.8 min (192 k-points, bands at 29 k-points) on 16 vCPUs, summing to 11 min.", "Our DFT code, r²SCAN+SOC single point with band energies (20 atoms, 60 k-points, bands at 16 k-points): 15 min on 16 vCPUs (AMD EPYC).", "Together these used 12 vCPU-hours."]}}